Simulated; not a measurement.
{"formula": "MgNi2As", "space_group": "Cmcm", "property": "optical response and colour of a metal", "method": {"name": "r²SCAN", "program": "dft", "known_error": "In our tests on 21 metals, its reflectance near 633 nm missed the measured one by 4 percentage points in the median, but by 19 to 28 in copper, TiN and AuAl₂, and in an earlier test by 38 in VN."}, "notes": ["The spectrum is that of independent particles, without local fields or spin–orbit coupling. The free electrons' damping isn't calculated, but taken as 0.1 eV. The transitions between bands are smeared by 0.1 eV, and their lifetimes, which would smooth peaks and dips, are left out.", "A reflectance is a flat surface's at normal incidence, and the colour is that of its mirror reflection in daylight. They and ε are means over polarisations. The film is free-standing and has that mean ε, and the sunlight is AM1.5G. The sphere is far smaller than the wavelength, and a value for a range is a mean over photon energy. The dip is the lowest clear local minimum from 390 to 750 nm, and its place is only rough.", "The lowest plasmon is taken as the first energy at which ε₁ rises through zero with an ε₂ under 2, or under 5 if that zero is sharp. The strongest peak of energy loss can lie far higher. Over 8 eV ε₁ often grazes zero, so the plasmon can be many eV wide, and another zero could have counted. Its energy hasn't been tested against measurement."], "caution": "The crystal's structure or ground state is in some doubt; see the notes after the results.", "structure": {"cell": {"a": 3.499, "b": 9.61, "c": 6.582}, "sites": [["Mg", "4c", 0, 0.0388, 0.25], ["Ni", "8f", 0, 0.3593, 0.056], ["As", "4c", 0, 0.7601, 0.25]], "relaxed_in": "r²SCAN", "starting_structure": "a calculated one from the Alexandria database"}, "values": {"unscreened_plasma_energy_of_free_electrons_eV": 4.36, "least_unscreened_plasma_energy_over_polarisations_eV": 3.63, "polarisation_of_plasmon_and_onset": "along a", "lowest_plasmon_eV": 17.8, "interband_onset_eV": null, "reflectance_percent": {"450 nm": 42, "550 nm": 46, "633 nm": 56, "650 nm": 57}, "permittivity_at_633_nm": {"ε1": -3.2, "ε2": 16}, "dip_in_reflectance": {"wavelength_nm": 480, "reflectance_percent": 41}, "interband_ε2": {"0.5 eV": 34, "0.75 eV": 25, "1 eV": 27, "1.25 eV": 28, "1.5 eV": 21, "2 eV": 15, "3 eV": 12, "5 eV": 6.8}, "plasmonic_quality_−ε1/ε2_at_633_nm": 0.2, "colour_CIELAB": {"L*": 75, "a*": 7, "b*": 6, "C*": 9}, "sunlight_absorbed_by_an_opaque_piece_percent": 44, "daylight_through_a_10_nm_film_percent": 33, "width_of_hyperbolic_range_eV": 0.0, "absorption_of_a_small_sphere_in_water_um2_per_um3": {"400 to 700 nm": 19, "700 to 1350 nm": 5.7}, "mean_interband_ε2_from_800_to_2500_nm": 26}, "ground_state": {"method": "r²SCAN", "program": "dft", "energy_above_hull_meV_per_atom": 74, "magnetic_order": "none"}, "notes_on_the_results": {"notes": ["The free electrons' plasma energy is 4.36 eV (5.3 along a, 3.6 along b and 4.0 along c). The plasmon is given for light polarised along a, where the crystal conducts best. That polarisation's ε₁ first rises through zero at 2.51 eV, but with an ε₂ of 11 that is too damped to count as a plasmon. The lowest zero that is sharp, or has little loss, is the plasmon at 17.80 eV.", "For light polarised along a, the ε₂ of the transitions between bands is already over 1 at 0.3 eV, the lowest energy that is looked at, so no onset is given. A clear window, in which it stays under 1 just above the plasmon, is looked for only where the plasmon lies under 5 eV.", "At 633 nm, by axis, ε is −5.7 + 15i along a, −5.2 + 9.3i along b and 1.5 + 23i along c. Depending on the polarisation, it reflects 58% along a, 56% along b and 55% along c, a contrast of 3 points.", "The absorption of a small sphere of it in water has no strong, clear peak between 0.5 and 5 eV, but rises to 60 μm² per μm³ by 5 eV. The sphere's plasmon needs ε₁ near −3.5 and a small ε₂.", "From 0.68 eV to 2.12 eV, ε₁ is negative for one polarisation and positive for another, and that is the widest of several such stretches. But to count as hyperbolic it has to be larger in size than ε₂ in both, and no such range is 0.05 eV wide. Within that stretch it comes nearest at 1.04 eV, where ε is −18 + 25i along a, 1.0 + 40i along b and 13 + 23i along c.", "The remaining notes are on the crystal's structure and ground state.", "Another structure of this formula, one built by analogy with a form of MgNi₂P, in space group Pnma, lies 44 meV per atom below the crystal."]}, "run_times": {"this_property": ["r²SCAN single point with independent-particle optics (8 atoms, 540 k-points, 270-point k-mesh for the optics, 117 bands, k·p interpolation between the k-points): 1.9 min on 4 vCPUs (Intel Xeon)."]}}